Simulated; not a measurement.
{"property": "how strain changes a hop's barrier", "host": "zinc-blende InP", "formula": "InP", "defect": "an interstitial Ga", "symbol": "Ga_i", "method": "Plane-wave PAW DFT, in a supercell of 256 sites with one k-point away from Γ, Gaussian smearing of 0.01 eV and no symmetry, at 0 K and without vibrations, dispersion or spin–orbit coupling. The starts are the lowest form and the highest saddle of the lowest path for long-range travel that a search with elastic bands had found in r²SCAN, without strain and with an older build. r²SCAN relaxed the atoms to 0.005 eV/Å without strain, and to 0.01 at each strain of the series. The saddle, to twice those forces, came from a minimum-mode search that tested its curvature and order once but not its ends, and was mostly followed by relaxations across that mode and our own Newton steps along it. HSE06 and PBEsol each moved the atoms again, without strain. Each method has its own lattice and elastic constants, and its cutoff's middle is 450 eV in r²SCAN, 390 eV in HSE06 and 390 eV in PBEsol. Each relaxed cell was searched for lower electronic states. A strained one starts from the unstrained structure and magnetic order, so another form may come lower under strain. Dipoles come from the stress less the perfect supercell's, averaged over the defect's own symmetry. Charged formation energies have Kumagai and Oba's correction, with r²SCAN's static permittivity and its slope in the strain. Their dipoles take the band edge's own slope, in place of the program's estimated offset. A barrier is a plain difference of energies.", "known_error": "This kind missed its check against measurements. The main methods missed five measured migration volumes, all small, by 93% of their mean size on average. Only one was in a host with a gap, germanium, where r²SCAN has the right sign but over twice the size. No saddle's anisotropy was checked. A migration volume can depend on the supercell's size, mostly in oxides and Ge. In r²SCAN a larger supercell changed 13 of 77 migration volumes by over 10% and 0.5 Å³, with a median of 19% among those. Ten of them were among the 32 in oxides, and two among the five in Ge.", "definitions": "Strain and stress are positive in tension. The conventional cell's a lies along x and its b in the plane of x and y, and tensors are listed as xx, yy, zz, yz, xz and xy. The elastic dipole is minus the formation energy's slope in the strain, with the atoms' chemical potentials fixed. The relaxation volume is that energy's slope in the pressure, where 1 Å³ is 6.24 meV/GPa. It's the crystal's change of volume at a fixed number of sites. An atom's listed neighbours are only its nearest, and may leave out bonds that are over about a tenth longer. A charged defect's values depend on where its electrons go, and have the Fermi level tied to the valence band's top unless they name the conduction band. Where a strain splits either edge, dipoles and slopes take its mean. The barrier is the saddle's energy over the lowest form's, which needn't lie beside it, and leaves out the defect's formation. The migration dipole is the saddle's less the mean over the lowest form's orientations, and a positive migration volume means that pressure raises the barrier. Under biaxial strain the crystal is a film on the named plane with a free face, and under uniaxial stress a bar along the named direction with free sides, both by linear elasticity. Slopes are for the printed orientation under each equivalent plane or direction. The series takes at each sign the one that lowers the energy most, as if the defect could turn, and does so for the form and the saddle separately, so it gives the easiest copy of this hop, which needn't be enough for long-range travel. The barrier's slopes hold only while a strain splits the lowest form's orientations by less than kT.", "notes": ["This charge needn't be the stable one at a given Fermi level."], "host_crystal": {"space_group": "F-43m", "a_b_c_Å": {"r²SCAN": [5.907, 5.907, 5.907], "HSE06": [5.902, 5.902, 5.902], "PBEsol": [5.878, 5.878, 5.878]}, "volume_per_atom_Å3": {"r²SCAN": 25.76, "HSE06": 25.7, "PBEsol": 25.39}, "bulk_modulus_GPa": {"r²SCAN": 68, "HSE06": 69, "PBEsol": 67}, "elastic_constants_in_r²SCAN_GPa": {"C11": 98, "C12": 53, "C44": 46}, "band_gap_eV": {"r²SCAN": 1.03, "HSE06": 1.36, "PBEsol": 0.57}, "gap_under_pressure_meV_per_GPa": {"r²SCAN": 85.5, "HSE06": 88.5, "PBEsol": 80.2}}, "lowest_form": {"charge": 3, "net_spin_μB": 0, "structure_in_r²SCAN": {"point_group_within_0.04_Å": "-43m", "in_words": "One Ga lies between the sites, with 4 P at 2.44 Å.", "nearest_atoms_Å": ["Ga 0.00 0.00 0.00", "P -1.41 -1.41 1.41", "P 1.41 1.41 1.41", "P 1.41 -1.41 -1.41", "P -1.41 1.41 -1.41"]}, "Bader_charges_and_volumes_in_r²SCAN": "Ga +0.89 e and 14.0 Å³; the perfect host's In +0.98 e and 21.6 Å³; the perfect host's P -0.98 e and 30.0 Å³", "elastic_dipole_eV": {"r²SCAN": [11.1, 11.1, 11.1, 0.0, 0.0, 0.0], "HSE06": [11.3, 11.3, 11.3, 0.0, 0.0, 0.0], "PBEsol": [10.9, 10.9, 10.9, 0.0, 0.0, 0.0]}, "relaxation_volume_Å3": {"r²SCAN": 26.0, "HSE06": 26.1, "PBEsol": 26.2}, "relaxation_volume_with_the_Fermi_level_at_the_conduction_band_Å3": {"r²SCAN": 67.1, "HSE06": 68.6, "PBEsol": 64.7}}, "saddle": {"charge": 3, "net_spin_μB": 0, "structure_in_r²SCAN": {"point_group_within_0.04_Å": "mm2", "in_words": "One Ga lies between the sites, with 2 P at 2.21 Å and 1 In at 2.87 Å. One In lies between the sites, with 2 P at 2.40 Å and 1 Ga at 2.87 Å. A site of In, which in the perfect crystal has 4 neighbours at a mean 2.56 Å, is empty, with 2 P at 2.71 Å and 2 P at 2.94 Å from its middle. The host's other largest moves are P by 0.38 Å and P by 0.38 Å.", "nearest_atoms_Å": ["In 0.00 0.00 -1.50", "Ga 0.00 0.00 1.37", "P 1.54 -1.54 1.74", "P -1.54 1.54 1.74", "P -1.70 -1.70 -1.56", "P 1.70 1.70 -1.56"]}, "Bader_charges_and_volumes_in_r²SCAN": "Ga +0.65 e and 20.1 Å³; In +0.78 e and 23.2 Å³", "elastic_dipole_eV": {"r²SCAN": [14.3, 14.3, 17.1, 0.0, 0.0, 2.2], "HSE06": [14.5, 14.5, 17.4, 0.0, 0.0, 2.2], "PBEsol": [13.9, 13.9, 16.8, 0.0, 0.0, 1.8]}, "relaxation_volume_Å3": {"r²SCAN": 35.7, "HSE06": 35.7, "PBEsol": 35.6}, "relaxation_volume_with_the_Fermi_level_at_the_conduction_band_Å3": {"r²SCAN": 76.8, "HSE06": 78.3, "PBEsol": 74.2}}, "hop": {"largest_moves_between_its_ends": "Ga by (0.0, 0.0, -2.8) Å and In by (0.0, 0.0, -2.8) Å", "barrier_eV": {"r²SCAN": 1.4, "HSE06": 1.46, "PBEsol": 1.37}, "migration_dipole_eV": {"r²SCAN": [3.2, 3.2, 6.1, 0.0, 0.0, 2.2], "HSE06": [3.2, 3.2, 6.1, 0.0, 0.0, 2.2], "PBEsol": [2.9, 2.9, 5.8, 0.0, 0.0, 1.8]}, "migration_volume_Å3": {"r²SCAN": 9.7, "HSE06": 9.6, "PBEsol": 9.4}, "slopes_of_the_barrier": {"meV_per_%_of_biaxial_strain": {"(0 0 1)": {"r²SCAN": 3, "HSE06": 2, "PBEsol": 6}, "(0 1 0), (1 0 0)": {"r²SCAN": -58, "HSE06": -59, "PBEsol": -55}}, "meV_per_%_of_strain_under_uniaxial_stress": {"[1 1 0]": {"r²SCAN": -21, "HSE06": -21, "PBEsol": -15}, "[1 -1 0]": {"r²SCAN": 24, "HSE06": 23, "PBEsol": 21}, "[1 0 -1], [0 1 1], [0 1 -1], [1 0 1]": {"r²SCAN": -29, "HSE06": -29, "PBEsol": -27}}}, "classical_rates_with_an_assumed_prefactor_of_1e13_per_s": {"at_400_°C": {"log10_of_hops_per_s": {"r²SCAN": 2.5, "HSE06": 2.1, "PBEsol": 2.7}, "factor_at_1_GPa_of_pressure": {"r²SCAN": 0.35, "HSE06": 0.36, "PBEsol": 0.36}, "range_of_the_methods_in_decades": 0.6}}}, "agreement_of_the_methods": "Each of the defect's volumes and slopes has 3 methods. Of the 9 that aren't close to zero, they agree on every sign, and their range is a median 6% of the largest size. With r²SCAN in a supercell of 512 sites with its own shape and k-point, the migration volume is 9.6 Å³ against 9.7, which differs by 0% of the host's volume per atom. Its dipole's components change by up to 0.1 eV and its principal values by 0.1, of at most 6.1. The barrier there is 1.41 eV against 1.40, a change of 1.0%.", "series_in_r²SCAN": {"hydrostatic_pressure": {"volume_change_%": [-1.5, 0.0, 1.5], "pressure_GPa": [1.06, 0.0, -0.99], "lowest_form": {"mean_distance_from_Ga_to_its_4_nearest_P_Å": [2.437, 2.443, 2.45]}, "saddle": {"mean_distance_from_Ga_to_its_2_nearest_P_Å": [2.205, 2.213, 2.222]}, "barrier_eV": [1.462, 1.398, 1.338]}, "biaxial_strain_on_(0 0 1)_unless_another_is_named": {"strain_%": [-2.0, -1.0, 0.0, 1.0, 2.0], "stress_GPa": [-1.98, -0.96, 0.0, 0.9, 1.75], "volume_change_per_unit_strain": 0.91, "lowest_form": {"mean_distance_from_Ga_to_its_4_nearest_P_Å": [2.436, 2.44, 2.443, 2.448, 2.451]}, "saddle": {"plane": ["(0 0 1)", "(0 0 1)", null, "(0 1 0)", "(0 1 0)"], "mean_distance_from_Ga_to_its_2_nearest_P_Å": [2.207, 2.211, 2.213, 2.219, 2.226]}, "barrier_eV": [1.392, 1.396, 1.398, 1.341, 1.287]}, "uniaxial_stress_along_[1 1 0]_unless_another_is_named": {"strain_%": [-1.0, 0.0, 1.0], "stress_GPa": [-0.94, 0.0, 0.91], "volume_change_per_unit_strain": 0.45, "lowest_form": {"mean_distance_from_Ga_to_its_4_nearest_P_Å": [2.442, 2.443, 2.446]}, "saddle": {"direction": ["[1 -1 0]", null, "[1 0 -1]"], "mean_distance_from_Ga_to_its_2_nearest_P_Å": [2.208, 2.213, 2.215]}, "barrier_eV": [1.375, 1.398, 1.367]}}, "run_times": ["r²SCAN relaxation and search for lower states of the perfect supercell, in the DFT code, 2 runs (256 to 512 atoms): 167 to 1,691 s each on 32 vCPUs (AMD EPYC, Intel Xeon).", "r²SCAN relaxation and search for lower states, in the DFT code, 2 runs (257 to 513 atoms): 334 to 1,031 s each on 32 vCPUs (AMD EPYC, AMD EPYC 9755).", "r²SCAN relaxations and searches for lower states under strain of the perfect supercell, in the DFT code, 6 runs (256 atoms): 262 to 529 s each on 32 vCPUs (AMD EPYC).", "r²SCAN relaxations and searches for lower states under strain, in the DFT code (257 atoms): 2,541 s on 32 vCPUs (AMD EPYC 9755).", "r²SCAN saddle search and search for lower states, in the DFT code, 2 runs (257 to 513 atoms): 1,182 to 1,714 s each on 32 vCPUs (AMD EPYC, AMD EPYC 9755).", "r²SCAN saddle searches and searches for lower states under strain, in the DFT code (257 atoms): 2,796 s on 32 vCPUs (AMD EPYC 9755).", "HSE06 relaxation and search for lower states of the perfect supercell, in the DFT code (256 atoms): 72 s on one H200.", "HSE06 relaxation and search for lower states, in the DFT code (257 atoms): 69 s on one H100.", "HSE06 saddle search and search for lower states, in the DFT code (257 atoms): 77 s on one H100.", "PBEsol relaxation and search for lower states of the perfect supercell, in the DFT code (256 atoms): 129 s on 32 vCPUs (AMD EPYC).", "PBEsol relaxation and search for lower states, in the DFT code (257 atoms): 220 s on 32 vCPUs (AMD EPYC 9755).", "PBEsol saddle search and search for lower states, in the DFT code (257 atoms): 331 s on 32 vCPUs (AMD EPYC 9755).", "r²SCAN relaxation and search for lower states of the perfect supercell, in the DFT code, in which at least one calculation stopped for want of memory (512 atoms): 615 s on 32 vCPUs (AMD EPYC).", "r²SCAN relaxation and search for lower states, in the DFT code, in which at least one calculation stopped for want of memory (513 atoms): 785 s on 32 vCPUs (AMD EPYC 9755).", "r²SCAN saddle search and search for lower states, in the DFT code, in which at least one calculation stopped for want of memory (513 atoms): 1,293 s on 32 vCPUs (AMD EPYC 9755)."]}